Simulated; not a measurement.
{"formula": "DyNi12B6", "space_group": "R-3m", "property": "Bader charges", "method": {"name": "r²SCAN, with Bader's analysis of the density", "program": "our DFT code", "known_error": "In our tests on ten compounds of lanthanides with 4f in the core, our DFT code's charge on the lanthanide was 0.03 to 0.08 e higher than VASP's, and no other element's differed by more."}, "notes": ["Sites are numbered by element in the order of the structure's list, and are given only where an element's atoms differ by 0.05 e or more.", "A Bader charge is not an oxidation state: in a salt it's usually smaller, and in an alloy it also counts how the atoms share the space.", "Our own script averages the atoms' charges, and gives any maximum of the density on a bond between two like atoms of a non-metal or metalloid to those atoms.", "Electrons between the atoms, as in an electride, count as an atom's unless the density has a maximum there.", "The remaining notes are on the crystal's structure and ground state.", "Dy is calculated as trivalent, with its 4f electrons held in the core, so their moment and levels are left out. Its PAW file is pslibrary's, regenerated with an added f projector that was set by agreement with VASP."], "values": {"mean_charges_e": {"Dy": 1.79, "Ni": -0.01, "B": -0.28}, "charges_of_unlike_sites_e": {"Ni1": -0.05, "Ni2": 0.02}, "mean_basin_volumes_Å3": {"Dy": 15.7, "Ni": 10.4, "B": 7.8}}, "structure": {"cell": {"a": 9.413, "c": 7.306}, "sites": [["Dy", "3a", 0, 0, 0], ["Ni", "18g", 0.3695, 0, 0.5], ["Ni", "18h", 0.0888, 0.9112, 0.3646], ["B", "18h", 0.1453, 0.8547, 0.6195]], "relaxed_in": "r²SCAN", "starting_structure": "a calculated one from the Materials Project"}, "ground_state": {"method": "r²SCAN", "program": "our DFT code", "energy_above_hull_meV_per_atom": 0, "magnetic_order_without_4f_moments": "none"}, "run_times": {"this_property": ["Our DFT code, r²SCAN single point with Bader charges (19 atoms, 540 k-points): 33 s on 16 vCPUs (AMD EPYC)."]}}